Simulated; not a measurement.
{"formula": "MnAl2TiO6", "space_group": "R3", "property": "band gap", "method": {"name": "HSE06, without phonons or spin–orbit coupling", "program": "dft", "known_error": "In our tests on 44 magnetic insulators of 3d metals, HSE06 missed the measured gap, mostly an edge of absorption, by 0.7 eV on average, and was usually too wide."}, "notes": ["Whether the gap is direct is judged in the zone of the magnetic cell, which is twice as large as the crystal's primitive cell and folds its bands.", "Excitations within a partly filled d shell can absorb light far below this gap.", "The remaining notes are on the crystal's structure and ground state.", "r²SCAN+U can choose the wrong magnetic order, or give one to a crystal that really has none."], "values": {"band_gap_eV": 3.49, "gap_type": "direct", "least_direct_gap_eV": 3.49, "sizes_of_the_largest_moments_within_atomic_spheres_μB": {"Mn": 4.12}}, "structure": {"cell": {"a": 4.983, "c": 13.307}, "sites": [["Mn", "3a", 0, 0, 0], ["Al", "3a", 0, 0, 0.2199], ["Al", "3a", 0, 0, 0.7206], ["Ti", "3a", 0, 0, 0.514], ["O", "9b", 0.0294, 0.3421, 0.7936], ["O", "9b", 0.0717, 0.718, 0.2882]], "relaxed_in": "r²SCAN+U (U = 1.7 eV on Mn and 1.4 eV on Ti)", "starting_structure": "a calculated one from the Alexandria database"}, "ground_state": {"method": "r²SCAN+U", "program": "dft", "energy_above_hull_meV_per_atom": 60, "band_gap_eV": 2.49, "magnetic_order": "antiferromagnetic"}, "run_times": {"this_property": ["HSE06 single point with band energies (20 atoms, 49 k-points, bands at 6 k-points, spin-polarised): 67 s on 16 vCPUs (AMD EPYC)."]}}